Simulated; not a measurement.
{"formula": "Bi8Te3", "space_group": "R-3m", "property": "Bader charges", "method": {"name": "r²SCAN+rVV10, with Bader's analysis of the density", "program": "our DFT code", "known_error": "In our tests on over 100 crystals, our DFT code's and VASP's mean charges of an element differed by 0.01 e in the median, and by about 0.3 e at most, in perchlorates, where our DFT code's match a calculation with all the electrons."}, "notes": ["Sites are numbered by element in the order of the structure's list, and are given only where an element's atoms differ by 0.05 e or more.", "A Bader charge is not an oxidation state: in a salt it's usually smaller, and in an alloy it also counts how the atoms share the space.", "Our own script averages the atoms' charges, and gives any maximum of the density on a bond between two like atoms of a non-metal or metalloid to those atoms.", "Electrons between the atoms, as in an electride, count as an atom's unless the density has a maximum there.", "The values leave out spin–orbit coupling."], "caution": "The crystal's structure or ground state is in some doubt; see the notes after the results.", "structure": {"cell": {"a": 4.474, "c": 66.72}, "sites": [["Bi", "6c", 0, 0, 0.0928], ["Bi", "6c", 0, 0, 0.1789], ["Bi", "6c", 0, 0, 0.363], ["Bi", "6c", 0, 0, 0.4506], ["Te", "3a", 0, 0, 0], ["Te", "6c", 0, 0, 0.2784]], "relaxed_in": "r²SCAN+rVV10", "starting_structure": "a calculated one, made by putting other elements into a structure from the Materials Project or the Crystallography Open Database and relaxing it with the learned potential PET-OMat"}, "values": {"mean_charges_e": {"Bi": 0.2, "Te": -0.54}, "charges_of_unlike_sites_e": {"Bi1": 0.1, "Bi2": 0.01, "Bi3": 0.72, "Bi4": -0.03, "Te1": -0.65, "Te2": -0.48}, "mean_basin_volumes_Å3": {"Bi": 33.7, "Te": 38.6}}, "ground_state": {"method": "r²SCAN+rVV10", "program": "our DFT code", "energy_above_hull_meV_per_atom": 6, "magnetic_order": "none"}, "notes_on_the_results": {"notes": ["The remaining notes are on the crystal's structure and ground state.", "The ground state's bands, in r²SCAN+rVV10, touch or overlap only slightly, and that functional can close a real gap."]}, "run_times": {"this_property": ["Our DFT code, r²SCAN+rVV10 single point with Bader charges (11 atoms, 121 k-points): 30 s on 4 vCPUs (AMD EPYC)."]}}